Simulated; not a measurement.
{"formula": "Sc8P4Se3", "space_group": "C2/m", "property": "plasma frequency and Fermi velocity", "method": {"name": "r²SCAN", "program": "The DFT code and BoltzTraP2 26.3.1", "known_error": "In our tests on 28 metals, its plasma frequencies missed the measured ones by 13% in the median and were mostly too high, most of all in the magnets Fe and FeSn, at 1.7 and 2.6 times the measured."}, "notes": ["BoltzTraP2 interpolated the bands from 476 irreducible k-points. The sums over the Fermi surface are at 300 K, without spin–orbit coupling. The plasma frequency is Drude's, unscreened. All electrons are taken to have one mean free path λ, which isn't calculated. Correlations that make electrons heavier are left out."], "structure": {"cell": {"a": 10.673, "b": 10.691, "c": 7.542, "beta": 134.84}, "sites": [["Sc", "4g", 0, 0.2424, 0], ["Sc", "4h", 0, 0.2413, 0.5], ["Sc", "4i", 0.2336, 0, 0.4815], ["Sc", "4i", 0.2399, 0, 0.9887], ["P", "2a", 0, 0, 0], ["P", "2c", 0, 0, 0.5], ["P", "4e", 0.25, 0.25, 0], ["Se", "2d", 0, 0.5, 0.5], ["Se", "4f", 0.25, 0.25, 0.5]], "relaxed_in": "r²SCAN", "starting_structure": "a calculated one from the Alexandria database"}, "values": {"plasma_frequency_eV": 2.79, "rms_fermi_velocity_1e5_m_per_s": 3.52, "resistivity_times_mean_free_path_1e-16_ohm_m2": 25.3, "lowest_plasma_frequency_eV": 2.55, "highest_plasma_frequency_eV": 2.98, "resistivity_times_mean_free_path_along_best_axis_1e-16_ohm_m2": 22.5, "resistivity_times_mean_free_path_along_worst_axis_1e-16_ohm_m2": 29.3}, "ground_state": {"method": "r²SCAN", "program": "dft", "energy_above_hull_meV_per_atom": 62, "magnetic_order": "none"}, "notes_on_the_results": {"notes": ["The plasma frequency is 2.98 eV at 19° from c, 2.82 along b and 2.55 at 19° from the normal to the bc plane, with a root mean square of 2.79. On their own k-mesh, these sums have 0.49 states per eV and atom at the Fermi level.", "The resistivity times λ is 22.5 × 10⁻¹⁶ Ω m² at 2° from [10−1], 24.9 along b and 29.3 at 21° from the normal to the ab plane, with a harmonic mean of 25.3."]}, "run_times": {"this_property": ["r²SCAN single point with band energies, 5 runs (15 atoms, 144 k-points): from 18 s (bands at 68 k-points) to 83 s (bands at 320 k-points) on 16 vCPUs, summing to 4.0 min.", "BoltzTraP2, band interpolation and Boltzmann transport, 3 runs (15 atoms, 6 bands): from 2 s (68 irreducible k-points) to 4 s (476 irreducible k-points) on 4 vCPUs (AMD EPYC), summing to 9 s.", "Together these used 65 vCPU-minutes."]}}